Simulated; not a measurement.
{"formula": "Mg2GaSbN4", "space_group": "Pmn2_1", "property": "Seebeck coefficient against doping and temperature", "of": {"carriers": "electrons"}, "method": {"name": "Boltzmann equation at a constant relaxation time, on HSE06's bands with spin–orbit coupling, as our own script fitted them to its levels and r²SCAN's", "program": "The DFT code and BoltzTraP2 26.3.1"}, "notes": ["BoltzTraP2 interpolated the bands from 216 k-points that symmetry leaves distinct, and misses further points near the edges by about 2 meV.", "Each mass is that of one parabolic band with as many electrons and the same conductivity or Seebeck coefficient.", "The values without an axis are for grains of all orientations side by side.", "While one sign of carrier conducts, the coefficient depends on how the relaxation time changes with energy, and not on its length. The second set of values has scattering in proportion to the density of states, which in doped crystals missed measurements by more, nearly always falling short, and sometimes had the wrong sign.", "The highest power factor is sought among the dopings of 10¹⁷ to 10²¹ per cm³ that give the coefficient the carriers' own sign, and leave the Fermi level within 0.5 eV of the gap.", "Doping only moves the Fermi level in the static crystal's bands, which is crude at 10²¹ per cm³. Phonon drag and polarons are left out, and whether the crystal can be so doped or so heated isn't calculated.", "The remaining notes are on the crystal's structure and ground state.", "The gap in r²SCAN is typically 20 to 30% too narrow, by our tests."], "caution": "Some of these results are doubtful; see the notes after them.", "structure": {"cell": {"a": 6.55, "b": 5.872, "c": 5.34}, "sites": [["Mg", "4b", 0.2497, 0.1658, 0], ["Ga", "2a", 0, 0.3377, 0.4949], ["Sb", "2a", 0, 0.6579, 0.9945], ["N", "2a", 0, 0.3436, 0.1298], ["N", "2a", 0, 0.6499, 0.6212], ["N", "4b", 0.2482, 0.1757, 0.6063]], "relaxed_in": "r²SCAN", "starting_structure": "a calculated one from the Alexandria database"}, "values": {"net_doping_per_cm3": [1e+18, 1e+19, 1e+20, 1e+21], "seebeck_coefficient_microvolt_per_K": {"300 K": [-298, -123, -32, null], "600 K": [-387, -198, -64, null], "900 K": [-442, -249, -93, null]}, "seebeck_coefficient_with_scattering_by_density_of_states_microvolt_per_K": {"300 K": [-250, -88, -15, null], "600 K": [-336, -152, -32, null], "900 K": [-387, -196, -51, null]}, "seebeck_coefficient_by_axis_microvolt_per_K": {"a": {"300 K": [-299, -124, -33, null], "600 K": [-388, -199, -65, null], "900 K": [-443, -250, -94, null]}, "b": {"300 K": [-298, -123, -32, null], "600 K": [-387, -198, -64, null], "900 K": [-441, -248, -93, null]}, "c": {"300 K": [-298, -123, -32, null], "600 K": [-386, -198, -63, null], "900 K": [-440, -248, -92, null]}}, "conductivity_over_relaxation_time_1e18_per_ohm_m_s": {"300 K": [0.13, 1.2, 10, null], "600 K": [0.12, 1.2, 10, null], "900 K": [0.12, 1.1, 10, null]}, "conductivity_over_relaxation_time_by_axis_1e18_per_ohm_m_s": {"a": {"300 K": [0.15, 1.4, 12, null], "600 K": [0.14, 1.4, 12, null], "900 K": [0.13, 1.3, 12, null]}, "b": {"300 K": [0.11, 1.1, 9.3, null], "600 K": [0.11, 1.1, 9.2, null], "900 K": [0.1, 1.0, 9.0, null]}, "c": {"300 K": [0.12, 1.2, 9.8, null], "600 K": [0.12, 1.1, 9.7, null], "900 K": [0.11, 1.1, 9.5, null]}}, "fermi_level_above_the_conduction_band_bottom_eV": {"300 K": [-0.02, 0.07, 0.33, null], "600 K": [-0.1, 0.04, 0.32, null], "900 K": [-0.2, -0.01, 0.3, null]}, "conductivity_mass_in_electron_masses": {"300 K": [0.22, 0.23, 0.27, null], "600 K": [0.23, 0.24, 0.27, null], "900 K": [0.24, 0.25, 0.28, null]}, "seebeck_mass_in_electron_masses": {"300 K": [0.22, 0.22, 0.23, null], "600 K": [0.22, 0.22, 0.23, null], "900 K": [0.22, 0.22, 0.24, null]}, "highest_power_factor_over_relaxation_time_1e10_W_per_m_K2_s": {"300 K": 1.9, "600 K": 5.2, "900 K": 9.3}, "doping_at_that_power_factor_per_cm3": {"300 K": 9e+18, "600 K": 2e+19, "900 K": 5e+19}, "seebeck_coefficient_at_that_power_factor_microvolt_per_K": {"300 K": -133, "600 K": -136, "900 K": -136}, "gap_of_these_bands_eV": 2.64}, "ground_state": {"method": "r²SCAN", "program": "dft", "energy_above_hull_meV_per_atom": 3, "magnetic_order": "none"}, "notes_on_the_results": {"notes": ["The bands are r²SCAN's, corrected by a fit to HSE06's own levels at 50 k-points. Near the edges the fit misses a point that is left out of it by about 10 meV, on average.", "The bands have a gap of 2.64 eV, against a gap of 1.86 eV in r²SCAN with spin–orbit coupling.", "Within 0.3 eV of their bottom, the conduction bands have minima at Γ (one valley). Near the valence band's top the fit misses one of HSE06's own levels by 36 meV.", "A null Seebeck coefficient at one doping is where the Fermi level would lie over 0.5 eV beyond the gap, which wasn't calculated."], "on_the_method": {"known_error": "In our only tests with gaps over 1 eV in r²SCAN, on three oxides and TiCoSb, whose gaps reach 2.2 eV, it fell short of all 14 measured coefficients, typically by a third."}}, "run_times": {"this_property": ["r²SCAN+SOC single point with band energies, 7 runs (16 atoms, 48 k-points): from 16 s (bands at 4 k-points) to 59 s (bands at 109 k-points) on 16 vCPUs (AMD EPYC), summing to 3.3 min.", "Gaussian-process model of a hybrid's correction to the bands, 4 runs: 1 to 3 s each on 4 vCPUs (AMD EPYC), summing to 7 s.", "HSE06+SOC single point with band energies, 4 runs (16 atoms, 3×3×3 k-mesh, light settings): from 2.9 min (bands at 9 k-points) to 4.3 min (bands at 12 k-points) on 16 vCPUs (AMD EPYC), summing to 16 min.", "BoltzTraP2, band interpolation and Boltzmann transport (16 atoms, 16 bands, 216 irreducible k-points): 21 s on 4 vCPUs (AMD EPYC).", "BoltzTraP2, band interpolation and search for valleys (16 atoms, 16 bands, 216 irreducible k-points): 15 s on 4 vCPUs (AMD EPYC).", "Together these used 5.1 vCPU-hours."]}}